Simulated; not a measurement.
{"formula": "CrMnRu", "space_group": "Imma", "property": "electric field gradients and quadrupole couplings", "method": {"name": "r²SCAN", "program": "dft", "known_error": "In our tests on 74 crystals, none a known magnet or with a U, 83 quadrupole couplings lay typically 10% from the measured ones, but small ones can be far off, and in four salts with nearly degenerate d orbitals Fe's Mössbauer splittings were mostly 1.6 to 3 times too large."}, "notes": ["The gradients are for atoms at rest. Vzz is the tensor's principal value of largest size. A coupling is the size of eQVzz/h, for the isotope's tabulated quadrupole moment Q (Stone, IAEA, INDC(NDS)-0833, 2021).", "The gradients are those of the magnetic state, whose order, uneven filling of the orbitals or slight distortion can give a site a gradient or an asymmetry that the structure's symmetry forbids. Where it makes a site's atoms differ, the largest is given. An NQR line leaves out the hyperfine field of that order, which would split it.", "The remaining notes are on the crystal's structure and ground state.", "r²SCAN can give a metal moments that are too large, or that the real one lacks, and can choose the wrong order."], "caution": "Some of these results are doubtful; see the notes after them.", "structure": {"cell": {"a": 4.723, "b": 4.735, "c": 6.551}, "sites": [["Cr", "4c", 0.25, 0.25, 0.25], ["Mn", "4a", 0, 0, 0], ["Ru", "4e", 0, 0.25, 0.628]], "relaxed_in": "r²SCAN", "starting_structure": "a calculated one from the Alexandria database"}, "values": {"sites": {"Cr": {"Vzz_1e21_V_per_m2": -3.86, "asymmetry": 0.43, "isotope": "53Cr", "quadrupole_coupling_size_MHz": 14.0, "highest_NQR_line_MHz": 7.22}, "Mn": {"Vzz_1e21_V_per_m2": -3.67, "asymmetry": 0.12, "Vzz_axis": "towards a neighbouring Mn", "isotope": "55Mn", "quadrupole_coupling_size_MHz": 29.3, "highest_NQR_line_MHz": 8.76}, "Ru": {"Vzz_1e21_V_per_m2": -1.43, "asymmetry": 0.89, "isotope": "101Ru", "quadrupole_coupling_size_MHz": 16.0, "highest_NQR_line_MHz": 4.3}}}, "ground_state": {"method": "r²SCAN", "program": "dft", "energy_above_hull_meV_per_atom": 307, "magnetic_order": "ferrimagnetic"}, "notes_on_the_results": {"notes": ["Among the atoms of Mn, Vzz lies along 2 different directions.", "By Löwdin's projections, Mn's d orbitals hold 5.83 electrons, and dxy + dx²−y² − (dxz + dyz)/2 − dz² is −0.14, with z along the axis of Vzz. These counts move charge from anions to cations, so they compare only between sites with like neighbours, and to about 0.03 electron. A positive imbalance makes Vzz more positive, but uneven p orbitals, which aren't counted, often outweigh it.", "At Cr and Ru, a coarser mesh of k-points may change the gradient by up to a quarter, or by 0.04 × 10²¹ V/m² where it is small.", "Where the asymmetry is near 1, Vzz's sign and axis say little."]}, "run_times": {"this_property": ["r²SCAN single point with electric field gradients, 2 runs (6 atoms, spin-polarised): 73 s (14×14×14 k-mesh) and 1.9 min (5,184 k-points) on 16 vCPUs (AMD EPYC).", "r²SCAN single point (6 atoms, 1,296 k-points, spin-polarised): 2.2 min on 4 vCPUs (AMD EPYC).", "Together these used 58 vCPU-minutes."]}}